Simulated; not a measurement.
{"formula": "Cd4TeSe3", "space_group": "Pmm2", "property": "point defect", "of": {"defect": "Te vacancy"}, "method": {"name": "DD-RSH-CAM supercell at one k-point, with the atoms held where r²SCAN+rVV10 left them after a search in PBEsol, and corrected for its size", "program": "VASP 6.6.1, with our DFT code for the band gap and the permittivities, and pydefect 0.10.1 for the correction", "known_error": "Seven anion vacancies' levels were 0.2 eV from measured ones on average."}, "notes": ["Charges from +2 to 0 were calculated, in a supercell of 48 atoms whose images lie 10.7 Å apart. There, at one mean-value k-point, away from Γ, VASP relaxed seven defect structures with PBEsol, and then, with r²SCAN+rVV10, the best at each charge that the defect held. A relaxation stops, often at its first step in the second functional, once it is predicted to gain under 4 meV more in the first or 8 meV in the second, and that gain is counted. One that runs out of steps may have up to 50 meV left. The size correction (after Kumagai and Oba) uses a static permittivity of 10.1 to 10.2 by axis.", "The remaining notes are on the crystal's structure and ground state.", "Without spin–orbit coupling, a narrow gap in r²SCAN+rVV10 of a compound of Sb, Te, Hg or Tl can be too wide as well as too narrow.", "With spin–orbit coupling a gap in r²SCAN+rVV10 is usually too narrow, so it needn't be nearer the real one than the gap without."], "caution": "Some of these results are doubtful; see the notes after them.", "values": {"host_band_gap_eV": 1.7, "stable_charges": [2, 0], "further_charges_may_be_stable": true, "transition_levels": [{"charges": "+2/0", "above_valence_band_eV": 1.21, "below_conduction_band_eV": 0.49}]}, "structure": {"cell": {"a": 4.391, "b": 8.786, "c": 6.187}, "sites": [["Cd", "1a", 0, 0, 0], ["Cd", "1b", 0, 0.5, 0.038], ["Cd", "2h", 0.5, 0.2616, 0.5377], ["Te", "1c", 0.5, 0, 0.2792], ["Se", "1d", 0.5, 0.5, 0.278], ["Se", "2g", 0, 0.2585, 0.7789]], "relaxed_in": "r²SCAN+rVV10", "starting_structure": "a calculated one from the Materials Project"}, "ground_state": {"method": "r²SCAN+rVV10", "program": "our DFT code", "energy_above_hull_meV_per_atom": 8, "magnetic_order": "none"}, "notes_on_the_results": {"notes": ["VASP then ran DD-RSH-CAM on three of the defect's structures and on the perfect cell, with the atoms held. Those are the states that were stable in r²SCAN or might become so, and the hybrid hasn't tested any other charge. The valence-band top is the perfect cell's highest level, moved by r²SCAN's step from its k-point to the true top, and the gap of 1.7 eV is DD-RSH-CAM's by our DFT code. These values leave out spin–orbit coupling, which narrows the ground state's gap by 0.12 eV. DD-RSH-CAM's share of exact exchange falls from 100% at short range to 15% at long range, which is the inverse of the crystal's electronic permittivity, and is half way between at 0.4 Å.", "As the Fermi level rises through the gap, the defect's charge goes from +2 to 0. (+2/0) lies 1.21 eV above the valence-band top and 0.49 eV below the conduction-band bottom. It takes more than one electron at once (negative U), and there the charge +1 lies 0.40 eV higher. No negative state was found to be stable in the gap.", "Counting from the valence-band top, the study from r²SCAN+rVV10's energies, in HSE06's gap of 1.3 eV, has (+2/0) at 0.79 eV. That puts (+2/0) 0.50 eV below HSE06's conduction-band bottom.", "At a charge of +2, its 4 nearest Cd (at first 2.80 Å away) move about 0.55 Å outwards. At a charge of 0, its 4 nearest Cd (at first 2.80 Å away) move by up to 0.4 Å outwards and 0.8 Å inwards.", "No run was made at a negative charge, since the search stops where PBEsol shows no level of the defect's own for more electrons, so such a state isn't ruled out."]}, "run_times": {"this_property": ["Our DFT code, r²SCAN DFPT permittivity and Born charges with their ground state (8 atoms, 96 k-points, 350-point k-mesh for the density and further k-points of its own for the field's response): 79 s on 16 vCPUs (AMD EPYC).", "Our DFT code, RPA@r²SCAN dielectric matrix at one q-point with its ground state (8 atoms, 2 k-points, 996 empty bands, 150 eV screening cutoff): 17 s on 16 vCPUs (Intel Xeon).", "Our DFT code, DD-RSH-CAM single point (8 atoms, 90 k-points): 2.1 min on 16 vCPUs (AMD EPYC).", "Our DFT code, DD-RSH-CAM's screened stand-in single point with band energies (8 atoms, 90 k-points, bands at 1 k-point): 2.3 min on 16 vCPUs (AMD EPYC).", "Our DFT code, r²SCAN single point, 2 runs (8 atoms): 9 s (54 k-points) and 18 s (144 k-points) on 4 vCPUs (Intel Xeon 6975P-C).", "Our DFT code, r²SCAN single point with band energies, 3 runs (8 atoms): from 12 s (96 k-points, bands at 4 k-points) to 24 s (108 k-points, bands at 4 k-points) on 4 vCPUs, summing to 55 s.", "Our DFT code, HSE06 single point (8 atoms, 90 k-points): 1.7 min on 16 vCPUs (AMD EPYC).", "Our DFT code, r²SCAN DFPT Γ-point phonons, permittivity and Born charges with their ground state (8 atoms, 96 k-points, 350-point k-mesh for the density and further k-points of its own for the field's response): 2.7 min on 16 vCPUs (Intel Xeon).", "pydefect, finite-size charge corrections, 8 runs: 2 to 3 s each on 4 vCPUs (AMD EPYC), summing to 17 s.", "Its runs, timed or not, include those on the perfect crystal, and the semilocal search for the defect's structures."]}}